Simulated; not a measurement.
{"formula": "K2SnAs2", "space_group": "Ibam", "property": "relaxed structure and formation energy", "method": {"name": "r²SCAN+rVV10", "program": "dft"}, "notes": ["A learned potential took the relaxation's first steps, and DFT finished it. No distortion of lower symmetry was looked for, except any that an order of spins or orbitals brings, so the crystal may be unstable against one.", "The values with spin–orbit coupling rest on a further run, with no atom moved. All the others leave it out.", "The hull is built from a list of measured and predicted phases of these elements, in the same method. Most of those were relaxed by a learned potential and then loosely by DFT, which in a few left the potential's cell as it was.", "The formation energy is relative to bcc K, grey Sn and grey As.", "Our list of phases has no other structure of this formula, so none was compared.", "The gap in r²SCAN+rVV10 is typically 20 to 30% too narrow, by our tests."], "structure": {"cell": {"a": 7.185, "b": 13.425, "c": 6.869}, "sites": [["K", "8j", 0.1592, 0.3562, 0], ["Sn", "4a", 0, 0, 0.25], ["As", "8j", 0.1901, 0.1079, 0]], "relaxed_in": "r²SCAN+rVV10", "before_relaxation": {"source": "a calculated one, made by putting other elements into a structure from the Materials Project or the Crystallography Open Database and relaxing it with the learned potential PET-OMat", "space_group": "Ibam", "cell": {"a": 7.37, "b": 13.602, "c": 7.067}, "sites": [["K", "8j", 0.1541, 0.3575, 0], ["Sn", "4a", 0, 0, 0.25], ["As", "8j", 0.1865, 0.1069, 0]]}}, "values": {"formation_energy_eV_per_atom": -0.533, "energy_above_hull_meV_per_atom": 14, "cohesive_energy_eV_per_atom": 2.82, "band_gap_eV": 1.31, "gap_is_direct": false, "least_direct_gap_eV": 1.35, "density_g_per_cm3": 3.48, "volume_Å3_per_atom": 33.13, "magnetic_order": "none", "formation_energy_with_spin_orbit_eV_per_atom": -0.532, "band_gap_with_spin_orbit_eV": 1.31, "least_direct_gap_with_spin_orbit_eV": 1.36, "dimensions_of_bonding": 3, "is_polar": false, "nearest_neighbours_Å": {"Sn–As": 2.63, "K–As": 3.34}, "neighbours": {"K": "6 As at 3.34 to 3.84 Å and 2 Sn at 3.56 Å [KAs₆ octahedron, uneven bonds, angles 65 to 106°]", "Sn": "4 As at 2.63 Å [SnAs₄ tetrahedron, angles 98 to 117°]", "As": "2 Sn at 2.63 Å (82° apart) and 6 K at 3.34 to 3.84 Å"}, "shortest_distances_of_other_pairs_Å": {"Sn–Sn": 3.43}, "lowest_mixture_of_other_formulas": [{"formula": "K6Sn3As5", "space_group": "Pmmn", "share_of_atoms": 0.56, "formation_energy_eV_per_atom": -0.57, "structure_is_from": "the Materials Project"}, {"formula": "KSnAs", "space_group": "P6_3mc", "share_of_atoms": 0.24, "formation_energy_eV_per_atom": -0.504, "structure_is_from": "the Materials Project"}, {"formula": "K2As3", "space_group": "Fmmm", "share_of_atoms": 0.2, "formation_energy_eV_per_atom": -0.531, "structure_is_by_analogy": true}], "energy_above_that_mixture_meV_per_atom": 14}, "notes_on_the_results": {"notes": ["Through its 4 As, Sn shares edges with 2 Sn. That count leaves out K.", "The relaxed crystal is itself among the listed phases, one built by analogy with a form of K₂GeAs₂.", "No moments survive from a start with parallel spins.", "The band gap is indirect, from the zone-boundary point k = (0, 1, 0) to a point near k = (0, 1, 0.25). At their nearest, the two edges' k-points lie 0.23 Å⁻¹ apart. The least direct gap lies at the zone-boundary point k = (0, 1, 0). Here k is in the reciprocal axes of the conventional cell."], "on_the_method": {"known_error": "On compounds with a large volume per atom in our tests, it missed measured formation enthalpies by 0.06 eV per atom and volumes by 1.7% on average. Its competing phases and elements may have used any of our builds. Put on one zero, their energies agreed within 0.13 meV per atom in nine of ten, but about one magnetic run in fifty ended in another state."}}, "run_times": {"relaxation_and_ground_state": ["The learned potential PET-MAD, first guess at the structure, which DFT may not use (10 atoms): 13 s on 4 vCPUs (AMD EPYC).", "r²SCAN+rVV10 single point, 3 runs (10 atoms): from 6 s (16 k-points) to 13 s (32 k-points, spin-polarised) on 4 vCPUs, summing to 28 s.", "r²SCAN+rVV10 relaxation (10 atoms, 32 k-points, 5 steps): 13 s on 4 vCPUs (AMD EPYC).", "r²SCAN+rVV10 single point with band energies (10 atoms, 32 k-points, bands at 61 k-points): 6 s on 16 vCPUs (AMD EPYC).", "r²SCAN+rVV10 single point with band energies (10 atoms, 32 k-points, bands at 34 k-points): 17 s on 4 vCPUs (Intel Xeon).", "r²SCAN+rVV10+SOC single point with band energies (10 atoms, 16 k-points, bands at 9 k-points): 4 s on 16 vCPUs (AMD EPYC).", "Together these used 7.4 vCPU-minutes."]}}